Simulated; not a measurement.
{"formula": "MgAu3Zn3", "space_group": "R-3", "property": "Mössbauer parameters", "of": {"nucleus": "197Au"}, "method": {"name": "r²SCAN", "program": "dft", "known_error": "Those of linear gold(I) were 11 to 38% too small, and those of square-planar gold(III) up to 1.9 mm/s off, most of all where the measured one is near zero."}, "notes": ["Spin–orbit coupling is left out, which can move the gradients at and beside Au. In our tests it moved some heavy elements' by next to nothing, and Bi's in Bi₂Se₃ by over half.", "The line was fitted to shifts from −1.47 to +2.45 mm/s, so one outside that range may be further off."], "values": {"sites": {"Au": {"isomer_shift_mm_per_s": null, "quadrupole_splitting_mm_per_s": 1.89, "Vzz_1e21_V_per_m2": 17.4, "asymmetry": 0.38, "Vzz_axis": "at 63° to its shortest bond (to Zn)"}}}, "structure": {"cell": {"a": 6.819, "c": 17.959}, "sites": [["Mg", "6c", 0, 0, 0.1637], ["Au", "18f", 0.0083, 0.2588, 0.5637], ["Zn", "18f", 0.0221, 0.413, 0.3754]], "relaxed_in": "r²SCAN", "starting_structure": "a calculated one from the Alexandria database"}, "ground_state": {"method": "r²SCAN", "program": "dft", "energy_above_hull_meV_per_atom": 22, "magnetic_order": "none"}, "notes_on_the_results": {"notes": ["The parameters are for atoms at rest. Velocities are for the γ ray of 77.3 keV. The splitting has the sign of eQVzz, for the ground level's tabulated quadrupole moment Q of +547 mb (Stone, IAEA, INDC(NDS)-0833, 2021).", "At Au the isomer shift comes out as +3.54 mm/s.", "By Löwdin's projections in the DFT code, Au's d orbitals hold 9.78 electrons, and dxy + dx²−y² − (dxz + dyz)/2 − dz² is −0.03, with z along the axis of Vzz. These counts move charge from anions to cations, so they compare only between sites with like neighbours, and to about 0.03 electron. A positive imbalance makes Vzz more positive, but uneven p orbitals, which aren't counted, often outweigh it.", "The isomer shift is against a source in Pt, from the density at the nucleus by a straight line that is fitted to the measured shifts of 12 sites. It misses those by nearly a fifth of their range, so the shift isn't given as a value."]}, "run_times": {"this_property": ["r²SCAN single point with electric field gradients (14 atoms, 10×10×10 k-mesh): 20 s on 16 vCPUs (Intel Xeon).", "r²SCAN single point with electric field gradients on a coarser k-mesh as a check (14 atoms, 432 k-points): 24 s on 4 vCPUs (Intel Xeon).", "r²SCAN single point (14 atoms, 432 k-points): 31 s on 16 vCPUs (Intel Xeon).", "Together these used 15 vCPU-minutes."]}}